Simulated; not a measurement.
{"material": "amorphous Hf₆₇Si₂₆Zr₇ oxide", "family": "amorphous high-κ oxides", "design": {"base": "Hf", "second": "Zr", "second_percent": 7, "third": "Si", "third_percent": 26, "fourth": null, "fourth_percent": 0, "nitrogen": 0}, "nominal_atomic_percent": {"Hf": 22.33, "O": 66.67, "Si": 8.67, "Zr": 2.33}, "method": "One cell of this glass, which learned potentials quenched from the melt and DFT then relaxed. One cell's values scatter about the glass's. Springs kept the hot anions from pairing. So fast a quench leaves more disorder than a real glass has, and the composition may really crystallise or unmix. VASP then calculated the cells in r²SCAN+rVV10 at one k-point, without spin. A learned potential proposes how the ions follow a strain or a field, and directions in which it slides are pinned. That can leave one cell's modulus a fifth too high. The moduli are Voigt's averages, an upper bound. Neighbours are counted within 1.32 times the cation's usual distance to its three nearest anions, and their means are over the cations. The mean bond length averages each kind of bond's median. The formation energy is from the elements' crystals and molecules, with no correction. The electrons' responses are plain r²SCAN's. The spectrum is of independent electrons on a finer mesh, with the empty bands raised by HSE06's shift. Tauc's line is fitted where α is 30,000 to 200,000 per cm, and no gap is given where it ends well below the cells' lowest transitions. The index is at 633 nm, from ε∞ in a finite field, with that spectrum's dispersion.", "check_against_measurements": {"summary": "Against measurements on dense films and bulk glasses of oxides and oxynitrides, this method's mean error, and its root-mean-square error in a change, were: density 1% low and 5% (45 cases); Young's modulus 18% low and 21% (29 cases); index 1% high and 3% (34 cases); dielectric constant κ 3% low and 37% (76 cases); Tauc gap 13% low and 23% (31 cases, and 1 with no value). Over amorphous materials of all sorts, they were 1% high and 2% for 50 bond lengths, and 1% high and 13% for 53 coordination numbers. No formation energy or thermal conductivity was compared.", "properties": {"density": {"bar": "met", "least_change_taken_as_resolved": "12%"}, "Young's modulus": {"bar": "missed, with an error in a change of 21% (23% among films), against a bar of 11% and 64% for predicting no change", "least_change_taken_as_resolved": "26%"}, "refractive index": {"bar": "missed, with an error in a change of 4.1% among films, against a bar of 3.5% and 19% for predicting no change", "least_change_taken_as_resolved": "7%"}, "dielectric constant κ": {"bar": "missed, with an error in a change of 37% (45% among films), against a bar of 15% and 90% for predicting no change", "least_change_taken_as_resolved": "57%"}, "Tauc gap": {"bar": "missed, with an error in a change of 23%, against a bar of 9% and 39% for predicting no change", "least_change_taken_as_resolved": "26%"}, "mean bond length": {"bar": "missed, with an error in a change of 2.7% among films, against a bar of 2% and 22% for predicting no change", "least_change_taken_as_resolved": "4%"}, "mean coordination number": {"bar": "missed, with an error in a change of 13% (15% among films), against a bar of 10% and 69% for predicting no change", "least_change_taken_as_resolved": "17%"}}}, "atoms_in_the_cell": {"Hf": 22, "O": 66, "Si": 9, "Zr": 2}, "density_g_per_cm3": 6.929, "youngs_modulus_gpa": 107.102, "mean_coordination": 5.606, "mean_bond_length_angstrom": 2.014, "formation_energy_ev_per_atom": -3.49, "static_dielectric_constant": 13.028, "refractive_index": 1.903, "tauc_gap_ev": 5.94, "bulk_modulus_gpa": 90.064, "shear_modulus_gpa": 41.136, "electronic_dielectric_constant": 3.532, "hse06_gap_between_levels_at_gamma_ev": 5.785, "failures": [], "structure_from_the_learned_potential": {"cubic_cell_side_angstrom": 10.946, "positions_angstrom": {"Hf": [[0.461, 2.236, 6.878], [7.501, 7.767, 7.565], [6.517, 0.809, 10.202], [5.326, 7.908, 1.889], [3.383, 1.306, 8.194], [3.137, 6.445, 10.076], [0.308, 4.578, 4.247], [1.809, 9.519, 7.893], [2.947, 5.755, 6.397], [3.412, 9.22, 5.202], [6.867, 6.092, 10.457], [5.378, 4.635, 8.241], [3.899, 2.679, 5.298], [3.886, 0.787, 2.278], [9.241, 8.354, 1.905], [4.683, 9.291, 9.453], [6.647, 10.421, 3.437], [3.411, 4.643, 2.662], [10.62, 7.833, 5.547], [4.106, 3.252, 0.015], [10.211, 7.305, 9.631], [0.618, 5.368, 0.903]], "O": [[5.0, 9.912, 2.296], [1.416, 9.026, 6.004], [3.299, 2.692, 1.894], [4.599, 2.888, 8.979], [0.118, 2.783, 5.02], [7.894, 9.746, 6.866], [8.177, 7.331, 9.495], [7.663, 3.269, 2.877], [7.366, 5.718, 3.309], [5.519, 3.808, 1.429], [2.832, 10.512, 9.646], [8.058, 4.836, 0.765], [0.101, 8.731, 2.566], [7.308, 1.237, 8.104], [0.952, 6.835, 4.159], [3.402, 5.466, 8.347], [4.41, 6.341, 2.587], [9.186, 10.878, 9.167], [5.109, 0.295, 8.763], [0.231, 9.127, 9.142], [4.983, 1.377, 0.368], [8.084, 1.946, 10.722], [6.075, 6.532, 8.458], [2.501, 1.982, 10.1], [3.518, 10.348, 7.026], [4.968, 5.177, 10.3], [1.381, 4.475, 2.57], [4.979, 1.643, 6.564], [9.603, 0.804, 6.684], [6.278, 9.871, 10.584], [7.072, 7.369, 1.1], [4.624, 4.469, 6.391], [6.538, 8.197, 3.628], [3.398, 1.062, 4.183], [2.761, 4.819, 0.479], [7.287, 6.856, 5.811], [8.178, 9.956, 2.357], [1.114, 6.419, 10.066], [1.861, 6.98, 1.645], [9.077, 7.519, 3.931], [2.507, 2.41, 6.728], [9.788, 2.489, 8.403], [10.67, 3.851, 0.057], [4.507, 7.794, 10.921], [5.804, 8.983, 7.833], [9.843, 4.823, 2.784], [1.275, 0.578, 7.856], [5.93, 1.379, 2.86], [3.753, 7.395, 5.781], [9.635, 9.17, 0.069], [0.846, 4.138, 7.33], [9.962, 5.482, 8.632], [2.389, 0.091, 1.223], [2.567, 4.502, 4.745], [2.644, 8.821, 3.425], [0.382, 0.4, 10.612], [3.042, 8.127, 8.79], [7.63, 0.364, 5.022], [10.004, 6.734, 0.656], [9.618, 7.774, 7.318], [9.931, 9.685, 5.115], [5.004, 3.621, 3.822], [5.307, 10.02, 5.081], [10.183, 5.561, 5.796], [1.076, 6.642, 7.061], [7.282, 4.403, 9.21]], "Si": [[6.078, 3.009, 2.726], [10.877, 5.459, 7.3], [1.432, 7.866, 2.898], [8.842, 10.566, 5.809], [10.339, 10.225, 10.061], [7.536, 7.039, 4.238], [8.906, 1.147, 8.153], [8.272, 4.706, 2.404], [1.993, 0.548, 10.705]], "Zr": [[8.967, 3.574, 10.096], [5.993, 10.821, 6.826]]}}, "structure_relaxed_by_dft": {"cubic_cell_side_angstrom": 10.909, "positions_angstrom": {"Hf": [[0.457, 2.228, 6.858], [7.478, 7.733, 7.542], [6.474, 0.821, 10.157], [5.341, 7.906, 1.904], [3.38, 1.29, 8.17], [3.133, 6.401, 10.082], [0.314, 4.547, 4.234], [1.806, 9.457, 7.862], [2.927, 5.744, 6.386], [3.384, 9.243, 5.163], [6.786, 6.131, 10.437], [5.347, 4.622, 8.225], [3.865, 2.666, 5.292], [3.847, 0.763, 2.297], [9.168, 8.312, 1.894], [4.694, 9.228, 9.398], [6.634, 10.411, 3.442], [3.409, 4.636, 2.665], [10.595, 7.816, 5.487], [4.077, 3.223, 0.025], [10.184, 7.28, 9.616], [0.596, 5.33, 0.911]], "O": [[4.996, 9.888, 2.285], [1.405, 9.036, 5.954], [3.29, 2.669, 1.936], [4.637, 2.842, 8.971], [0.122, 2.745, 4.996], [7.891, 9.697, 6.84], [8.142, 7.304, 9.466], [7.644, 3.246, 2.854], [7.333, 5.683, 3.304], [5.473, 3.806, 1.446], [2.824, 10.463, 9.602], [8.001, 4.841, 0.75], [0.096, 8.666, 2.546], [7.274, 1.25, 8.041], [0.979, 6.799, 4.119], [3.364, 5.436, 8.336], [4.424, 6.327, 2.564], [9.137, 10.864, 9.141], [5.096, 0.27, 8.736], [0.214, 9.103, 9.097], [4.954, 1.348, 0.4], [8.047, 1.987, 10.609], [5.999, 6.553, 8.456], [2.498, 1.967, 10.073], [3.523, 10.286, 7.028], [4.925, 5.122, 10.268], [1.383, 4.453, 2.564], [4.943, 1.63, 6.548], [9.586, 0.799, 6.674], [6.282, 9.836, 10.539], [7.127, 7.378, 1.145], [4.584, 4.452, 6.376], [6.531, 8.178, 3.639], [3.365, 0.984, 4.227], [2.733, 4.768, 0.484], [7.24, 6.791, 5.81], [8.163, 9.952, 2.361], [1.095, 6.379, 10.024], [1.901, 6.95, 1.587], [9.046, 7.477, 3.93], [2.495, 2.424, 6.737], [9.754, 2.519, 8.353], [10.649, 3.82, 0.033], [4.644, 7.683, 10.858], [5.8, 8.952, 7.777], [9.819, 4.814, 2.749], [1.275, 0.56, 7.819], [5.886, 1.379, 2.891], [3.705, 7.412, 5.781], [9.597, 9.13, 0.069], [0.846, 4.158, 7.256], [9.909, 5.458, 8.6], [2.381, 0.048, 1.217], [2.551, 4.484, 4.734], [2.665, 8.79, 3.373], [0.373, 0.403, 10.572], [3.031, 8.085, 8.821], [7.597, 0.387, 5.03], [9.959, 6.7, 0.662], [9.592, 7.735, 7.265], [9.896, 9.664, 5.051], [4.991, 3.62, 3.844], [5.297, 9.986, 5.06], [10.149, 5.566, 5.746], [1.066, 6.665, 7.037], [7.239, 4.454, 9.162]], "Si": [[6.05, 3.003, 2.738], [10.823, 5.475, 7.261], [1.451, 7.833, 2.85], [8.826, 10.536, 5.784], [10.289, 10.195, 10.025], [7.508, 6.996, 4.244], [8.87, 1.174, 8.127], [8.243, 4.69, 2.379], [1.985, 0.526, 10.668]], "Zr": [[8.937, 3.63, 10.027], [5.986, 10.789, 6.796]]}}, "run_times": ["melt and quench on the learned potential PET-MAD-S 1.6, 6 runs (99 to 102 atoms): 4,105 to 4,655 s each on 4 vCPUs (Intel Xeon).", "r²SCAN+rVV10 relaxation in VASP, 6 runs (99 to 102 atoms): 333 to 1,323 s each on 16 vCPUs (AMD EPYC, Intel Xeon).", "r²SCAN response to a field in VASP, 4 runs (99 to 102 atoms): 865 to 2,069 s each on 16 vCPUs (AMD EPYC, Intel Xeon).", "r²SCAN+rVV10 force constants in VASP, 4 runs (99 to 102 atoms): 482 to 762 s each on 16 vCPUs (AMD EPYC, Intel Xeon).", "r²SCAN+rVV10 elastic constants in VASP, 6 runs (99 to 102 atoms): 737 to 1,438 s each on 16 vCPUs (AMD EPYC, Intel Xeon).", "HSE06 levels in VASP, 4 runs (99 to 102 atoms): 147 to 287 s each on 16 vCPUs (AMD EPYC, Intel Xeon).", "r²SCAN optical spectrum in VASP, 4 runs (99 to 102 atoms): 454 to 1,005 s each on 16 vCPUs (AMD EPYC, Intel Xeon).", "r²SCAN response to a field in VASP (again, by damped steps, as the Born charges had missed their sum rule) (99 atoms): 2,110 s on 16 vCPUs (Intel Xeon)."]}